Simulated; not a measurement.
{"formula": "SrNi4As2", "space_group": "Cmmm", "property": "electric field gradients and quadrupole couplings", "method": {"name": "r²SCAN", "program": "our DFT code", "known_error": "In our tests on 74 crystals, none a known magnet or with a U, 83 quadrupole couplings lay typically 10% from the measured ones, but small ones can be far off, and in four salts with nearly degenerate d orbitals Fe's Mössbauer splittings were mostly 1.6 to 3 times too large."}, "notes": ["The gradients are for atoms at rest. Vzz is the tensor's principal value of largest size. A coupling is the size of eQVzz/h, for the isotope's tabulated quadrupole moment Q (Stone, IAEA, INDC(NDS)-0833, 2021). A site's number counts its element's sites in the structure's order.", "The gradients are those of the magnetic state, whose order, uneven filling of the orbitals or slight distortion can give a site a gradient or an asymmetry that the structure's symmetry forbids. Where it makes a site's atoms differ, the largest is given. An NQR line leaves out the hyperfine field of that order, which would split it."], "caution": "Some of these results are doubtful; see the notes after them.", "values": {"sites": {"Sr": {"Vzz_1e21_V_per_m2": -3.35, "asymmetry": 0.2, "isotope": "87Sr", "quadrupole_coupling_size_MHz": 24.7, "highest_NQR_line_MHz": 4.11}, "Ni1": {"Vzz_1e21_V_per_m2": -2.33, "asymmetry": 0.64, "isotope": "61Ni", "quadrupole_coupling_size_MHz": 9.14, "highest_NQR_line_MHz": 4.87}, "Ni2": {"Vzz_1e21_V_per_m2": 2.87, "asymmetry": 0.53, "isotope": "61Ni", "quadrupole_coupling_size_MHz": 11.2, "highest_NQR_line_MHz": 5.88}, "As": {"Vzz_1e21_V_per_m2": 6.31, "asymmetry": 0.14, "Vzz_axis": "along b", "isotope": "75As", "quadrupole_coupling_size_MHz": 47.5, "highest_NQR_line_MHz": 23.8}}}, "structure": {"cell": {"a": 3.977, "b": 14.281, "c": 3.957}, "sites": [["Sr", "2a", 0, 0, 0], ["Ni", "4i", 0, 0.3016, 0], ["Ni", "4j", 0, 0.1971, 0.5], ["As", "4j", 0, 0.3826, 0.5]], "relaxed_in": "r²SCAN", "starting_structure": "a calculated one from the Alexandria database"}, "ground_state": {"method": "r²SCAN", "program": "our DFT code", "energy_above_hull_meV_per_atom": 80, "magnetic_order": "ferromagnetic"}, "notes_on_the_results": {"notes": ["By Löwdin's projections, As's p orbital along the axis of Vzz holds 1.24 electrons, and the two across it 1.32 each on average. These counts move charge from anions to cations, so they compare only between sites with like neighbours, and to about 0.03 electron. In our tests an imbalance of under 0.2 electron followed the gradient poorly.", "The gradient at Ni1 and Ni2 is less sure than the known error says. In our repeats of gradients over 0.3 × 10²¹ V/m² that passed our other checks, our DFT code's and VASP's sizes differed by over a quarter at 17 of 48 sites of Ni and 12 of 44 of Ir, against 4% of all others.", "At Sr, Ni1 and Ni2, a coarser mesh of k-points may change the gradient by up to a quarter, or by 0.04 × 10²¹ V/m² where it is small.", "The remaining notes are on the crystal's structure and ground state.", "Another structure of this formula, one from Alexandria in space group R-3m, lies 37 meV per atom below the crystal.", "DFT often gives a metal weak moments that the real one lacks, so this one's may not be real."]}, "run_times": {"this_property": ["Our DFT code, r²SCAN single point with electric field gradients, 2 runs (7 atoms, spin-polarised): 69 s (1,728 k-points) and 93 s (3,528 k-points) on 16 vCPUs (AMD EPYC).", "Our DFT code, r²SCAN single point (7 atoms, 800 k-points, spin-polarised): 31 s on 16 vCPUs (AMD EPYC).", "Together these used 51 vCPU-minutes."]}}